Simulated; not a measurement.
{"formula": "OsCl2F3", "space_group": "P-1", "property": "band gap", "method": {"name": "HSE06, without phonons or spin–orbit coupling", "program": "dft", "known_error": "In our one test on a magnet of a 4d or 5d metal HSE06's gap was about 2 eV wider than the measured one, and in 44 magnetic insulators of 3d metals it missed by 0.7 eV on average."}, "notes": ["Excitations within a partly filled d shell can absorb light far below this gap.", "Spin–orbit coupling, which is left out, may change this gap.", "Coordinates of k are in the reciprocal axes of the conventional cell.", "The remaining notes are on the crystal's structure and ground state.", "The magnetic orders were compared without spin–orbit coupling, which is strong on Os, and can change which is lowest.", "r²SCAN+rVV10 can choose the wrong magnetic order, or give one to a crystal that really has none."], "values": {"band_gap_eV": 2.56, "gap_type": "indirect", "valence_top_at": "zone-boundary point k = (0.5, 0.5, 0)", "conduction_bottom_at": "zone-boundary point k = (0, 0, 0.5)", "least_direct_gap_eV": 2.61, "least_direct_gap_at": "Γ", "band_gap_with_spin_orbit_eV": null}, "structure": {"cell": {"a": 5.795, "b": 6.294, "c": 6.804, "alpha": 71.62, "beta": 74.6, "gamma": 84.64}, "sites": [["Os", "2i", 0.122, 0.2007, 0.2834], ["Cl", "2i", 0.2896, 0.5157, 0.2366], ["Cl", "2i", 0.4646, 0.0063, 0.2506], ["F", "2i", 0.0629, 0.1021, 0.6063], ["F", "2i", 0.1235, 0.2459, 0.001], ["F", "2i", 0.1885, 0.6729, 0.6724]], "relaxed_in": "r²SCAN+rVV10", "starting_structure": "a calculated one from the Alexandria database"}, "ground_state": {"method": "r²SCAN+rVV10", "program": "dft", "energy_above_hull_meV_per_atom": 25, "band_gap_eV": 1.43, "band_gap_with_spin_orbit_eV": 1.24, "magnetic_order": "antiferromagnetic"}, "notes_on_the_results": {"notes": ["HSE06 with spin–orbit coupling isn't set up here for magnets. The change that the coupling makes in r²SCAN+rVV10 would leave a gap of 2.36 eV, but what it does to this partly filled shell there needn't hold in HSE06."]}, "run_times": {"this_property": ["HSE06 single point with band energies (12 atoms, 36 k-points, bands at 8 k-points, spin-polarised): 64 s on 16 vCPUs (Intel Xeon)."]}}